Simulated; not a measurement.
{"formula": "BaRu2O6", "space_group": "P-31m", "property": "barrier to an ion's migration", "of": {"ion": "Ba", "charge": 2, "mechanism": "interstitial", "path": "the easiest"}, "method": {"name": "r²SCAN in a supercell, on paths from nudged elastic bands in the learned potential PET-OMat", "program": "The DFT code, with UPET 0.3.1 and ASE 3.30 for the paths", "known_error": "For insulators' own interstitials we have compared only four barriers with measurements, and plain r²SCAN was 0.2 to 0.4 eV too low for F in three fluorites, and 0.06 for Ag in AgBr; none of those tests was on a magnet."}, "notes": ["The barrier is the least energy, above the lowest form of one isolated interstitial, at which the hops that were found join into an endless path. The energy to make the interstitial, its binding to other defects, and zero-point motion are left out.", "The supercell has 54 atoms and repeats every 9.1 Å, with the crystal's lattice held. The interstitial is made by adding Ba²⁺, against a uniform background charge, so no polaron goes with it.", "The potential's own figures and the hops' lengths come from structures that the learned potential PET-OMat relaxed and DFT didn't. The potential was trained on PBE, and has no notion of charge.", "Within one search, any second potential only recalculates the energies, with no atom moved, and its figures aren't given here.", "The search follows a limited number of forms and hops, and can miss a lower path.", "Fixed settings of the search for hops, unless a run says otherwise: BFGS relaxes the defect's forms to 0.015 eV/Å or for 150 steps, whichever comes first. Each hop is first relaxed halfway along, in up to 5 of the roomiest ways past the atoms in between. Only hops that may bear on a barrier, and a few more, get a band, by one of those ways. Another way gets one only if its middle lies below that band's top, so a lower way can be missed. A band starts with 5 to 9 images between its ends, and has springs of 1 eV/Å² and the improved tangent. FIRE moves it to 0.3 eV/Å or for 25 steps, and then, with its top image climbing and looser limits for the others, to 0.04 eV/Å or for 80 steps. A band that passes a resting place is split there. A top image that hasn't settled is then moved on its own, by BFGS. A hop is given up if its ends relax to other places, if over 0.12 eV/Å is left on its top image, or if an atom jumps over 2.2 Å between images. In a larger cell BFGS relaxes each form and saddle to 0.01 eV/Å or for 110 steps, with a saddle kept from moving along its unstable mode, or along its band if none is found. It counts as lost there if its fastest atom's distance to one of its 4 nearest neighbours changes by over 0.3 Å. Any band still running 120 minutes into the search is stopped, and so is any relaxation at 180 minutes.", "Fixed settings of the denser bands in PET-OMat: up to 12 hops that still have no saddle, and may decide the easiest path or the barrier that was asked for, get such bands from two starts, and keep the lower. Those have 7 to 35 images between their ends, whatever number the run has set, and springs of 5 eV/Å². FIRE moves them whole for up to 250 steps, and only then do their top images climb, by BFGS. They are given up 220 minutes into the search, and in this potential the search's other two limits on time are 180 minutes longer than usual.", "Fixed settings of DFT's correction of a hop: it takes up to 10 quasi-Newton steps, which start from the potential's force constants and move no atom over 0.2 Å. They end once the next is predicted to change the energy by under 0.02 eV, or 0.06 after the last that is allowed, and that change is added. A saddle whose first forces reach 0.15 eV/Å (rms) is also tested by a step off it, if any step is left.", "The remaining notes are on the crystal's structure and ground state.", "r²SCAN can choose the wrong magnetic order, or give one to a crystal that really has none."], "caution": "Some of these results are doubtful; see the notes after them.", "values": {"barrier_eV": 0.6, "path_crosses_the_crystal": "in the ab plane", "hops_calculated_in_DFT": [{"between": "two like interstitial sites", "length_Å": 3.0, "direction": "along ⟨1 −1 0⟩", "saddle_above_the_lowest_form_eV": 0.6}, {"between": "two like interstitial sites", "atoms_move_by_Å": [3.02, 3.02], "saddle_above_the_lowest_form_eV": 0.94}], "neighbours_of_the_moving_ion": {"at_the_limiting_saddle": "2 O at 2.41 Å, 4 more O at 2.85 Å and 4 Ru at 3.41 Å", "nearest_other_atom_there": "Ba at 3.34 Å", "nearest_O_there_had_they_not_moved": "1.86 Å"}, "by_the_learned_potential_alone": {"barrier_without_size_correction_eV": null, "energies_along_the_limiting_hop_without_size_correction_eV": [0.0, 0.09, 0.34, 0.56, 0.35, 0.1, 0.01], "limiting_hop_bows_by_Å": 0.0}}, "structure": {"cell": {"a": 5.248, "c": 5.636}, "sites": [["Ba", "1a", 0, 0, 0], ["Ru", "2d", "1/3", "2/3", 0.5], ["O", "6k", 0.385, 0, 0.3123]], "relaxed_in": "r²SCAN", "starting_structure": "a calculated one from the Open Quantum Materials Database"}, "ground_state": {"method": "r²SCAN", "program": "dft", "energy_above_hull_meV_per_atom": 0, "magnetic_order": "antiferromagnetic"}, "notes_on_the_results": {"notes": ["As the potential relaxes it in this supercell, without DFT, the interstitial is at (0.33, 0.67, 0.00), with 6 O at 2.58 Å and 2 Ru at 3.12 Å.", "The barrier isn't corrected for the strain between the defect and its periodic copies, which is often worth 0.1 eV. The potential's correction, from a cell of 324 atoms (15.7 Å), wasn't applied, since the potential misses r²SCAN's energy for a form or saddle here by over 0.2 eV. With the larger cell's energies, the potential's own barrier would go from 0.56 to 0.22 eV. No elastic band was run there, and its forms and saddles were only relaxed again, so one of them may have turned into another.", "The supercell's net moment is 0.0 μB with the interstitial at rest, and 0.0 at the saddle. Each was started from one pattern of spins, and other states of the spins or orbitals, which weren't searched, could shift the barrier.", "On the potential's interstitial and saddle, r²SCAN found forces of 0.26 eV/Å (rms). Relaxing them in r²SCAN moved atoms by up to 0.09 Å. That took 1 step for the interstitial and 1 step for the saddle.", "Of 4 candidate hops, the potential has a finished band for 3. Those with no finished band include one of 5.64 Å along c, whose roughly relaxed middle lies at 2.77 eV.", "Joining hops into one network in all three directions takes 3.53 eV, by a calculation that rests partly on structures which only the potential relaxed. As the potential relaxes it, the path of the 3.53 eV hop bows 3.0 Å, so there may be other ways between its ends, which weren't followed.", "The potential's own barrier has no value, since the top of a hop that may decide the barrier changes from 0.56 to 0.22 eV between supercells of 54 and 324 atoms. Taken as they stand, its energies give 0.56 eV in this supercell. PET-OMat takes no spins as input, and learned mostly from parallel ones.", "The remaining notes are on the crystal's structure and ground state.", "Without a U, the gap in r²SCAN of a compound with moments on an open d shell can be several times too narrow.", "The ground state leaves out spin–orbit coupling, which is strong on Ru, and can change or remove the moments, and with them the order and any gap."]}, "run_times": {"this_property": ["The learned potential PET-OMat, relaxations and nudged elastic bands for an interstitial's hops, then single points of the smaller cell in MACE-MPA-0 (55 atoms, at least 3 paths, minima and saddles relaxed again with 325 atoms): 6.7 min on 16 vCPUs (AMD EPYC).", "The learned potential PET-OMat, finite-difference Hessian to precondition DFT's steps, 3 runs (55 atoms): 39 to 41 s each on 4 vCPUs (AMD EPYC), summing to 2.0 min.", "r²SCAN single point, 12 runs (55 atoms, 9 k-points, spin-polarised, charged cell): 16 to 28 s each on 16 vCPUs (AMD EPYC), summing to 4.8 min.", "Together these used 3.2 vCPU-hours."]}}